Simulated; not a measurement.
{"formula": "LiGdNiGe", "space_group": "F-43m", "property": "magnetic ground state among collinear orders", "method": {"name": "r²SCAN", "program": "dft", "known_error": "On compounds whose moments are Gd's in our tests, it told rightly whether a magnet has a net moment or is an antiferromagnet in 74 of 88, and gave a net moment to 14 of the 68 antiferromagnets. Its competing phases and elements may have used any of our builds. Put on one zero, their energies agreed within 0.13 meV per atom in nine of ten, but about one magnetic run in fifty ended in another state."}, "notes": ["The moments are spins alone, and a site's is that within a sphere whose radius is about 0.4 of its atom's shortest bond.", "In an intermetallic compound, boride, carbide or silicide of a transition metal, the gap in r²SCAN can be too wide as well as too narrow."], "caution": "Some of these results are doubtful; see the notes after them.", "values": {"magnetic_order": "antiferromagnetic", "kind_of_order_is_decided_in_this_method": true, "net_moment_μB_per_formula_unit": 0.0, "site_moments_μB": {"Gd": [7.05, -7.05], "Ni": [0.05, -0.05]}, "list_of_orders": [{"order": "the ground state's order (spins opposed in half of the Gd–Gd pairs at 4.46 Å and all at 6.31 Å)", "energy_meV_per_magnetic_atom": -11.2}, {"order": "spins opposed in 2/3 of the Gd–Gd pairs at 4.46 Å and 1/3 at 6.31 Å", "energy_meV_per_magnetic_atom": -7.2}, {"order": "spins opposed in 2/3 of the Gd–Gd pairs at 4.46 Å and none at 6.31 Å", "energy_meV_per_magnetic_atom": -4.4}, {"order": "parallel spins", "energy_meV_per_magnetic_atom": 0}]}, "structure": {"cell": {"a": 6.312}, "sites": [["Li", "4a", 0, 0, 0], ["Gd", "4c", 0.25, 0.25, 0.25], ["Ni", "4b", 0.5, 0.5, 0.5], ["Ge", "4d", 0.75, 0.75, 0.75]], "relaxed_in": "r²SCAN", "starting_structure": "a calculated one from the Alexandria database"}, "ground_state": {"method": "r²SCAN", "program": "dft", "energy_above_hull_meV_per_atom": 79}, "notes_on_the_results": {"notes": ["By their coarse meshes of k-points, the list's energies can be several meV off.", "Spins are opposed in half of the Gd–Gd pairs at 4.46 Å and in all at 6.31 Å. The spins form alternating (111) layers, 3.6 Å apart.", "This is the lowest state found from four collinear starts. The list's distances and energies, per Gd, are from rougher runs with fewer k-points, on the structure relaxed from parallel spins. With the full k-points, and relaxed only where that promised a gain, this state lies 11.3 meV per Gd below parallel spins. Relaxing this order promised next to no gain, so its structure is the one to which the parallel start relaxed."]}}